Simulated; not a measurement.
{"formula": "Mn4Rh2As3", "space_group": "Amm2", "property": "magnetic ground state among collinear orders", "method": {"name": "r²SCAN", "program": "dft", "known_error": "On metals of V to Ni other than oxides and halides in our tests, it told rightly whether a magnet has a net moment or is an antiferromagnet in 82 of 96, made strong magnets' net moments 14% too large on average, and gave moments to 13 of 22 that have no magnetic order. Its competing phases and elements may have used any of our builds. Put on one zero, their energies agreed within 0.13 meV per atom in nine of ten, but about one magnetic run in fifty ended in another state."}, "notes": ["The moments are spins alone, and a site's is that within a sphere whose radius is about 0.4 of its atom's shortest bond.", "A label such as Mn1 counts that element's sites, in the structure's order.", "Moments that are too large can reverse the polarisation's sign, as they do in iron.", "In our tests r²SCAN made most magnetic metals' net moments too large, a few by over half. A weak moment can be several times too large, and even a large one may not be real.", "r²SCAN's large moments on Mn made several metals' volumes over 5% too large in our tests."], "caution": "Some of these results are doubtful; see the notes after them.", "values": {"magnetic_order": "ferrimagnetic", "kind_of_order_is_decided_in_this_method": true, "net_moment_μB_per_formula_unit": 8.58, "magnetisation_T": 0.73, "site_moments_μB": {"Mn1": 4.01, "Mn2": -3.4, "Mn3": 3.98, "As2": -0.04}, "spin_polarisation_at_fermi_level_percent": -24, "list_of_orders": [{"order": "the ground state's order (spins opposed in all of the Mn1–Mn2 pairs at 2.92 Å, all of the Mn2–Mn3 pairs at 3.02 Å and none of the Mn1–Mn3 pairs at 3.33 Å)", "energy_meV_per_magnetic_atom": -125}, {"order": "spins opposed in none of the Mn1–Mn2 pairs at 2.92 Å, all of the Mn2–Mn3 pairs at 3.02 Å and all of the Mn1–Mn3 pairs at 3.33 Å", "energy_meV_per_magnetic_atom": -44}, {"order": "spins opposed in none of the Mn1–Mn2 pairs at 2.92 Å, all of the Mn2–Mn3 pairs at 3.02 Å and none of the Mn1–Mn3 pairs at 3.33 Å", "energy_meV_per_magnetic_atom": -40}, {"order": "parallel spins", "energy_meV_per_magnetic_atom": 0}]}, "structure": {"cell": {"a": 3.715, "b": 11.24, "c": 6.552}, "sites": [["Mn", "2a", 0, 0, 0], ["Mn", "2b", 0.5, 0, 0.3438], ["Mn", "4d", 0, 0.2092, 0.401], ["Rh", "4e", 0.5, 0.1282, 0.7376], ["As", "2a", 0, 0, 0.5965], ["As", "4e", 0.5, 0.1674, 0.1081]], "relaxed_in": "r²SCAN", "starting_structure": "a calculated one, made by putting other elements into a structure from the Materials Project or the Crystallography Open Database and relaxing it with the learned potential PET-OMat"}, "ground_state": {"method": "r²SCAN", "program": "dft", "energy_above_hull_meV_per_atom": 10}, "notes_on_the_results": {"notes": ["By their coarse meshes of k-points, the list's energies can be several meV off.", "The polarisation is averaged over about 0.1 eV, and is negative since it favours the minority spin.", "Spins are opposed in all of the Mn1–Mn2 pairs at 2.92 Å and in all of the Mn2–Mn3 pairs at 3.02 Å.", "This is the lowest state found from 21 collinear starts. The list's distances and energies, per Mn, are from rougher runs with fewer k-points, on one structure close to the final one. With the two compared states relaxed and with the full k-points, this state lies 88 meV per Mn below parallel spins. The list leaves out further states, from −21 up."]}}